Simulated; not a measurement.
{"formula": "V6AuSn", "space_group": "Pm-3", "property": "Bader charges", "method": {"name": "r²SCAN, with Bader's analysis of the density", "program": "our DFT code", "known_error": "In our tests on over 100 crystals, our DFT code's and VASP's mean charges of an element differed by 0.01 e in the median, and by about 0.3 e at most, in perchlorates, where our DFT code's match a calculation with all the electrons."}, "notes": ["A Bader charge is not an oxidation state: in a salt it's usually smaller, and in an alloy it also counts how the atoms share the space.", "Our own script averages the atoms' charges, and gives any maximum of the density on a bond between two like atoms of a non-metal or metalloid to those atoms.", "Electrons between the atoms, as in an electride, count as an atom's unless the density has a maximum there.", "The values leave out spin–orbit coupling.", "The remaining notes are on the crystal's structure and ground state.", "r²SCAN can give a metal moments that are too large, or that the real one lacks, and can choose the wrong order."], "caution": "The crystal's structure or ground state is in some doubt; see the notes after the results.", "values": {"mean_charges_e": {"V": 0.54, "Au": -1.97, "Sn": -1.3}, "mean_basin_volumes_Å3": {"V": 12.6, "Au": 23.3, "Sn": 22.8}}, "structure": {"cell": {"a": 4.955}, "sites": [["V", "6f", 0.2459, 0, 0.5], ["Au", "1a", 0, 0, 0], ["Sn", "1b", 0.5, 0.5, 0.5]], "relaxed_in": "r²SCAN", "starting_structure": "a calculated one from the Open Quantum Materials Database"}, "ground_state": {"method": "r²SCAN", "program": "our DFT code", "energy_above_hull_meV_per_atom": 19, "magnetic_order": "antiferromagnetic"}, "notes_on_the_results": {"notes": ["The remaining notes are on the crystal's structure and ground state.", "In its magnetic order, a distortion strains the crystal by up to 1.4% and shifts atoms by up to 0.04 Å, which is averaged out in the structure that is given."]}, "run_times": {"this_property": ["Our DFT code, r²SCAN single point with Bader charges (8 atoms, 686 k-points, spin-polarised): 67 s on 16 vCPUs (AMD EPYC)."]}}